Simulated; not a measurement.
{"formula": "AgBr", "space_group": "Fm-3m", "property": "sound speeds, the Debye temperature, and rough estimates of the thermal conductivity", "method": {"name": "Christoffel's equation for sound, starting from the crystal as relaxed in PBE", "program": "dft", "run_in": "PBE", "by_quantity": ["Debye temperature, longitudinal speed of sound, transverse speed of sound: PBE, from the elastic constants"], "in_general": "The elastic constants, from strained cells in the ground state's own method, give the speeds and the Debye temperature. Cahill's model gives the conductivity of a glass, and Slack's formula a rough one for the crystal, with no scattering calculated and the anharmonicity guessed from Poisson's ratio. In our test on 51 measured crystals, with r²SCAN's elastic constants, Slack's was typically off by a factor of 2.6, either way. The ground state's own program gives the stresses. Our own scripts fit the elastic constants to them, and apply the published formulas."}, "values": {"longitudinal_sound_speed_of_a_polycrystal_in_km/s": 2.83, "shear_sound_speed_of_a_polycrystal_in_km/s": 1.17, "Debye_mean_of_the_sound_speeds_in_km/s": 1.32, "highest_sound_speed_in_any_direction_in_km/s": 2.91, "lowest_sound_speed_in_any_direction_in_km/s": 1.09, "acoustic_impedance_of_a_polycrystal_in_MRayl": 17.7, "Debye_temperature_from_the_elastic_constants_in_K": 135, "least_lattice_thermal_conductivity_at_300_K_by_Cahill's_model_in_W/(m_K)": 0.33, "lattice_thermal_conductivity_at_300_K_by_Slack's_formula_in_W/(m_K)": 0.6}, "structure": {"cell": {"a": 5.841}, "sites": [["Ag", "4a", 0, 0, 0], ["Br", "4b", 0.5, 0.5, 0.5]], "relaxed_in": "PBE", "starting_structure": "a measured one from the Crystallography Open Database"}, "notes_on_the_results": {"notes": ["Sound, from the elastic constants by the DFT code's PBE: in a polycrystal 2.83 km/s lengthwise and 1.17 in shear, from a bulk modulus of 38.8 GPa, a shear modulus of 8.6 GPa and a density of 6.26 g/cm³. Its acoustic impedance is 17.7 MRayl.", "The three waves' speeds in km/s are 2.91, 1.09 and 1.09 along a. Over all directions they range from 1.09 to 2.91.", "Debye temperature: 135 K, from a mean speed of 1.32 km/s, which is over the single crystal's directions and weights the slowest waves most.", "Cahill's model gives 0.33 W/(m K) at 300 K for the conductivity that its lattice would have as a glass, which is roughly the least that it could have.", "Slack's formula gives 0.61 W/(m K) at 300 K, for 2 atoms in the primitive cell and a Grüneisen parameter of 2.59, which is only guessed from Poisson's ratio, 0.40. No scattering of phonons was calculated."]}, "run_times": {"this_calculation": ["PBE relaxation in a fixed cell for the elastic constants, 2 runs (2 atoms, 1,024 k-points, 1 step): 2 to 3 s each on 4 vCPUs (Intel Xeon)."]}}